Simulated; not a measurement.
{"formula": "C14H18F2N6O6", "space_group": "P-1", "property": "effective masses", "method": {"name": "r²SCAN+rVV10 without spin–orbit coupling or phonons, as the bare bands' conductivity masses, averaged over each edge's carriers at 300 K", "program": "The DFT code and BoltzTraP2 26.3.1"}, "notes": ["A carrier's mass is the harmonic mean over directions.", "The distance to the next band is the least at one k-point, among the states within 0.1 eV of the edge.", "A density-of-states mass gives the effective density of states at 300 K, and can lie under the conductivity mass where a band isn't parabolic.", "Values are capped at 50 mₑ. A heavier mass is only rough, and the interpolation's noise can make it far too light.", "Coordinates of k are in the reciprocal axes of the conventional cell.", "The remaining notes are on the crystal's structure and ground state.", "In a crystal of molecules, the gap in r²SCAN+rVV10 was typically 35 to 45% narrower than by G₀W₀ in our tests."], "structure": {"cell": {"a": 5.125, "b": 6.499, "c": 12.672, "alpha": 86.97, "beta": 81.31, "gamma": 74.12}, "sites": [["C", "2i", -0.0028, 0.2786, 0.2797], ["C", "2i", 0.0099, 0.7837, 0.1595], ["C", "2i", 0.1131, 0.1933, 0.4823], ["C", "2i", 0.1951, 0.6302, 0.6311], ["C", "2i", 0.2176, 0.7471, 0.0604], ["C", "2i", 0.2418, 0.1457, 0.2944], ["C", "2i", 0.3781, 0.5119, 0.0439], ["H", "2i", -0.0083, 0.7682, 0.3152], ["H", "2i", 0.1138, 0.8098, -0.0081], ["H", "2i", 0.3631, 0.8397, 0.0683], ["H", "2i", 0.2433, 0.4201, 0.0233], ["H", "2i", 0.3994, 0.0684, 0.231], ["H", "2i", 0.4202, 0.5663, 0.4177], ["H", "2i", 0.4858, 0.0052, 0.4089], ["H", "2i", 0.48, 0.453, 0.7195], ["H", "2i", 0.5497, 0.5573, 0.8818], ["O", "2i", 0.1253, 0.7253, 0.2475], ["O", "2i", 0.1848, 0.149, 0.5737], ["O", "2i", 0.236, 0.1395, 0.8389], ["N", "2i", 0.1332, 0.6775, 0.532], ["N", "2i", 0.2967, 0.1029, 0.3958], ["N", "2i", 0.4357, 0.4996, 0.6456], ["F", "2i", 0.0726, 0.6715, 0.8188]], "relaxed_in": "r²SCAN+rVV10", "starting_structure": "a measured one from the Crystallography Open Database"}, "values": {"electron_mass_mₑ": 5.9, "electron_masses_by_direction_mₑ": {"at 3° from [1−10]": 2.2, "at 12° from [110]": 21, "at 4° from the normal to the ab plane": "over 50"}, "electron_density_of_states_mass_mₑ": 7.2, "effective_density_of_conduction_states_at_300_K_per_cm3": 4.8e+20, "conduction_bottom_at": "Γ", "distance_to_the_next_conduction_band_eV": 0.22, "hole_mass_mₑ": 23, "hole_masses_by_direction_mₑ": {"at 19° from the normal to the ac plane": 12, "at 19° from a": 24, "normal to the ab plane": "over 50"}, "hole_density_of_states_mass_mₑ": 15, "effective_density_of_valence_states_at_300_K_per_cm3": 1.4e+21, "valence_top_at": "near k = (0.1, −0.13, 0.17)", "distance_to_the_next_valence_band_eV": 0.02}, "ground_state": {"method": "r²SCAN+rVV10", "program": "dft", "energy_above_hull_meV_per_atom": 184, "magnetic_order": "none"}, "notes_on_the_results": {"notes": ["Electrons, whose edge lies at Γ: 2.19 mₑ at 3° from [1−10], 21.3 at 12° from [110] and 170 at 4° from the normal to the ab plane, with a harmonic mean of 5.88. Their density-of-states mass, with all bands and valleys, is 7.17 mₑ. At the edge's own wavevector, the next band lies 0.41 eV higher. Among the states within 0.1 eV of the edge, that vertical distance falls to about 0.22 eV.", "Holes, whose edge lies at a point near k = (0.1, −0.13, 0.17): 11.9 mₑ at 19° from the normal to the ac plane, 23.7 at 19° from a and 230 normal to the ab plane, with a harmonic mean of 23.0. Their density-of-states mass, with all bands and valleys, is 14.7 mₑ. At the edge's own wavevector, the next band lies 0.20 eV lower. Among the states within 0.1 eV of the edge, that vertical distance falls to about 0.02 eV.", "The remaining notes are on the crystal's structure and ground state.", "Its volume ends 5% smaller than in the measured structure from which it began. The calculation leaves out thermal and zero-point expansion."], "on_the_method": {"known_error": "We have no test on crystals of molecules or on bands as narrow as its electrons' and holes', whose masses depend strongly on the functional, and whose real carriers often hop as small polarons."}}, "run_times": {"this_property": ["r²SCAN+rVV10 single point with band energies, 6 runs (46 atoms, 24 k-points): from 5 s (bands at 2 k-points) to 24 s (bands at 303 k-points) on 16 vCPUs (AMD EPYC), summing to 1.7 min.", "BoltzTraP2, band interpolation and Boltzmann transport (46 atoms, 5 bands, 554 irreducible k-points): 6 s on 4 vCPUs (AMD EPYC).", "Together these used 28 vCPU-minutes."]}}